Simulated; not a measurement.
{"formula": "SrCu2GeSe4", "space_group": "Ama2", "property": "point defect", "of": {"defect": "N on Se's site", "site": ["Se", "4b", 0.25, 0.0522, 0.2451]}, "method": {"name": "r²SCAN supercell at one k-point, searched from several starting structures in PBEsol, corrected for its size, and set against HSE06's band edges", "program": "VASP 6.6.1, with our DFT code for the band edges and the permittivity, and pydefect 0.10.1 for the correction", "known_error": "Twenty-four acceptors' levels were 0.26 eV from measured ones on average, and mostly too deep, and localised holes were up to 0.8 eV too deep; formation energies were 0.5 eV off for Schottky and Frenkel pairs, nearly all in halides, and a like calculation of neutral oxygen vacancies was 0.8 eV off."}, "notes": ["N₂ is taken as no richer than at 1000 K and 1 bar, and all else is at 0 K.", "Only the nearest neighbours are listed, so longer bonds may be left out.", "The remaining notes are on the crystal's structure and ground state.", "r²SCAN puts Cu's and Ag's filled d levels too high, so such a compound's gap is typically 0.6 to 1.1 eV too narrow, and can close."], "caution": "Some of these results are doubtful; see the notes after them.", "values": {"host_band_gap_eV": 1.7, "stable_charges": [0, -1], "further_charges_may_be_stable": true, "transition_levels": [{"charges": "0/-1", "above_valence_band_eV": 0.34, "below_conduction_band_eV": 1.36}], "formation_energy_with_fermi_level_at_valence_band_top_eV": {"0": 3.13, "-1": 3.46}, "formation_energy_with_fermi_level_in_mid_gap_eV": 2.62, "growth_for_these_energies": {"favours_the_defect": "most", "chemical_potentials_from_elements_at_0_K_eV": {"N": -1.03, "Se": -0.55}, "in_equilibrium_with": ["the phases into which the crystal would decompose, in its place", "elemental Ge", "N₂ gas at 1000 K and 1 bar", "solid SrSe from the Materials Project", "solid Sr₂Ge₂Se₅ from the Materials Project"]}, "unpaired_electrons": {"0": 1, "-1": 0}}, "structure": {"cell": {"a": 10.763, "b": 10.816, "c": 6.57}, "sites": [["Sr", "4a", 0, 0, 0], ["Cu", "8c", 0.1301, 0.2189, 0.4054], ["Ge", "4b", 0.25, 0.3536, 0.903], ["Se", "4b", 0.25, 0.0522, 0.2451], ["Se", "4b", 0.25, 0.3934, 0.2587], ["Se", "8c", 0.0765, 0.2471, 0.7589]], "relaxed_in": "r²SCAN", "starting_structure": "a calculated one from the Materials Project"}, "ground_state": {"method": "r²SCAN", "program": "our DFT code", "energy_above_hull_meV_per_atom": 12, "magnetic_order": "none"}, "notes_on_the_results": {"notes": ["Charges from +1 to −1 were calculated, in a supercell of 48 atoms whose images lie 10.8 Å apart. There, at one mean-value k-point, away from Γ, VASP relaxed ten defect structures with PBEsol, and then, with r²SCAN, the best at each charge that the defect held. A relaxation stops, often at its first step in the second functional, once it is predicted to gain under 4 meV more in the first or 8 meV in the second, and that gain is counted. One that runs out of steps may have up to 50 meV left. The size correction (after Kumagai and Oba) uses a static permittivity of 11.5 to 12.7 by axis. Of three sites it is on the one that is lowest at a charge of −1, by 0.05 and 0.18 eV in PBEsol. Its other charges were started only there, and on another site its levels may differ.", "Aligned by the mean electrostatic potential, HSE06's valence-band top lies 0.62 eV below r²SCAN's, and its conduction-band bottom 0.15 eV above r²SCAN's, whose gap is 0.93 eV with the supercell's settings. Unless it is said below, a deep level stays put while those edges move, so its depth changes by that edge's shift.", "At the level (0/−1) the hole is localised on and around one Cu (one with 1 N and 3 Se neighbours). Its energy is taken from the orbital that it empties, in the distorted cell with that orbital filled, since r²SCAN would spread it out, and moves with the valence-band top from r²SCAN to HSE06. In our tests holes that spread this far over their neighbours came out 0.2 to 0.3 eV too deep in a cell of the usual size. So this acceptor may really be shallow. It isn't known whether the defect can turn positive, since no starting structure put a second hole into the first one's distortion.", "At a charge of −1, it has 1 Ge at 1.83 Å, 2 Cu at 2.02 Å and 2 Sr at 2.85 to 2.89 Å, where Se had 1 Ge at 2.39 Å, 2 Cu at 2.45 Å and 2 Sr at 3.19 Å. At a charge of 0 the defect has the localised hole. 30% of its orbital is on one Cu, with 28% on another Cu and 7% on one N nearby. The first Cu's bond to N, of 2.02 Å, shortens by 0.04 Å, and its 3 bonds to Se, of 2.52 to 2.64 Å, change by between −0.04 and +0.06 Å. Farther out, two Sr at 3.18 to 4.65 Å move most, by 0.14 to 0.18 Å outwards.", "These energies put the crystal 12 meV per atom above its competing phases of other formulas, which is within the functional's error, so it is taken as level with them, which narrows the chemical potentials' range or fixes them.", "The following capture's numbers are only for information, and aren't settled, since the carrier is loosely trapped, and in GaN such a one's emission came out 0.8 eV too low. At a charge of 0 the defect can capture an electron from the conduction-band bottom, which frees 1.36 eV. The atoms then move, by 2.7 amu^½ Å in mass-weighted distance, and give 0.17 eV to phonons, so the emission peaks at 1.19 eV. Of that relaxation, 0.08 eV is the correction for the cell's size, mostly for the ions' polarisation beyond it. The motion and its forces are only those within the cell. By the forces that set off that motion, the phonons' mean energy is 30 meV, and so the Huang–Rhys factor is 5.8. That makes the band 0.17 eV wide at half its height in the cold, and 0.24 eV at 300 K. The two states' parabolas cross 2.0 eV up, which is the classical barrier to capture without light. Any error in HSE06's gap passes into these energies."]}, "run_times": {"this_property": ["Our DFT code, r²SCAN single point (16 atoms, 32 k-points): 11 s on 4 vCPUs (Intel Xeon 6975P-C).", "Our DFT code, HSE06 single point with band energies (16 atoms, 63 k-points, bands at 3 k-points): 6.8 min on 16 vCPUs (Intel Xeon).", "Our DFT code, r²SCAN single point with band energies (16 atoms, 63 k-points, bands at 4 k-points): 29 s on 4 vCPUs (Intel Xeon).", "Our DFT code, r²SCAN DFPT Γ-point phonons, permittivity and Born charges with their ground state (16 atoms, 75 k-points, 320-point k-mesh for the density and further k-points of its own for the field's response): 8.2 min on 16 vCPUs (AMD EPYC).", "pydefect, finite-size charge corrections, 15 runs: 2 to 3 s each on 4 vCPUs (Intel Xeon), summing to 35 s.", "Its runs, timed or not, include those on the perfect crystal, and any on an element, but not those behind its hull of competing phases."]}}